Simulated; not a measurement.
{"formula": "ZrBi", "space_group": "Cmcm", "property": "core-level shift in X-ray photoemission", "of": {"line": "Zr 3d", "reference": "zirconium, in space group 194"}, "method": {"name": "r²SCAN without spin–orbit coupling, with a core electron lifted to the Fermi level on one atom in a supercell of 60 atoms, and the valence electrons relaxed (ΔSCF). Our own script subtracts the reference crystal's result", "program": "VASP 6.6.1", "known_error": "In our tests on 43 lines of metals it missed the measured shifts by 0.3 eV on average, and Pd's and Pt's in intermetallics were about 0.6 too high."}, "notes": ["The sites of Zr are numbered as the structure lists them, and a value without a site is the mean over its atoms.", "A positive shift is a higher binding energy than the reference's. The initial-state part is from the level's depth in the ground state, and the screening part is positive where the hole is screened less well than in the reference. Satellites, vibrations and surfaces are left out.", "The level's depth is from the crystal's own cell, and the screening part from two runs of the supercell with the same settings, with the hole and without. There the hole's atom is a species of its own, and the others may have softer PAW files.", "The reference was calculated at its measured structure."], "structure": {"cell": {"a": 3.883, "b": 10.844, "c": 14.461}, "sites": [["Zr", "4c", 0, 0.1122, 0.25], ["Zr", "8f", 0, 0.4287, 0.109], ["Bi", "4c", 0, 0.8261, 0.25], ["Bi", "8f", 0, 0.141, 0.0499]], "relaxed_in": "r²SCAN", "starting_structure": "a measured one from the Crystallography Open Database"}, "values": {"binding_energy_from_the_fermi_level_eV": 179.18, "binding_energy_shift_eV": 0.38, "initial_state_part_eV": 0.5, "screening_part_eV": -0.11, "binding_energy_from_the_fermi_level_by_site_eV": {"Zr1": 179.14, "Zr2": 179.21}, "binding_energy_shift_by_site_eV": {"Zr1": 0.34, "Zr2": 0.41}, "initial_state_part_by_site_eV": {"Zr1": 0.47, "Zr2": 0.51}, "screening_part_by_site_eV": {"Zr1": -0.14, "Zr2": -0.1}, "counted_from": "the Fermi level", "reference_counted_from": "the Fermi level"}, "ground_state": {"method": "r²SCAN", "program": "our DFT code", "energy_above_hull_meV_per_atom": 0, "magnetic_order": "none"}, "run_times": {"this_property": ["VASP, r²SCAN ground state with its core levels, 2 runs: 45 s (2 atoms, 5,733 k-points) and 6.8 min (12 atoms, 300 k-points) on 16 vCPUs (AMD EPYC).", "VASP, r²SCAN ΔSCF core-level binding energy from a ground state and a core-hole run, 3 runs: from 9.2 min (36 atoms, 48 k-points) to 15 min (60 atoms, 3×3×3 k-mesh) on 16 vCPUs (AMD EPYC), summing to 35 min.", "Together these used 11 vCPU-hours.", "Its runs, timed or not, include those on its reference."]}}